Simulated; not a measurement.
{"formula": "Rb2NaZn2F7", "space_group": "I4/mmm", "property": "relaxed structure and formation energy", "method": {"name": "r²SCAN", "program": "dft", "known_error": "On oxides and halides in our tests, it missed measured formation enthalpies by 0.07 eV per atom and volumes by 1% on average. Its competing phases and elements may have used any of our builds. Put on one zero, their energies agreed within 0.13 meV per atom in nine of ten, but about one magnetic run in fifty ended in another state."}, "notes": ["A learned potential took the relaxation's first steps, and DFT finished it. No distortion of lower symmetry was looked for, except any that an order of spins or orbitals brings, so the crystal may be unstable against one.", "The hull is built from a list of measured and predicted phases of these elements, in the same method. Most of those were relaxed by a learned potential and then loosely by DFT, which in a few left the potential's cell as it was.", "A label such as F1 counts that element's sites, in the structure's order.", "The formation energy is relative to bcc Rb, bcc Na, hcp Zn and F₂ molecules.", "Our list of phases has no other structure of this formula, so none was compared.", "The gap of a halide in r²SCAN is typically 25 to 35% too narrow, by our tests."], "values": {"formation_energy_eV_per_atom": -2.788, "energy_above_hull_meV_per_atom": 51, "cohesive_energy_eV_per_atom": 3.76, "band_gap_eV": 4.7, "gap_is_direct": false, "least_direct_gap_eV": 6.09, "density_g_per_cm3": 4.27, "volume_Å3_per_atom": 14.84, "magnetic_order": "none", "dimensions_of_bonding": 3, "is_polar": false, "nearest_neighbours_Å": {"Zn–F": 1.98, "Na–F": 2.78, "Rb–F": 2.85}, "neighbours": {"Rb": "9 F (1 at 2.85, 4 at 2.87 and 4 at 2.89 Å)", "Na": "12 F (8 at 2.78 and 4 at 2.87 Å) [NaF₁₂ cuboctahedron]", "Zn": "6 F (1 at 1.98, 1 at 2.02 and 4 at 2.03 Å) [ZnF₆ octahedron]", "F1": "2 Zn at 1.98 Å (180° apart) and 4 Na at 2.87 Å", "F2": "1 Zn at 2.02 Å and 5 Rb (1 at 2.85 and 4 at 2.87 Å)", "F3": "2 Zn at 2.03 Å (175° apart), 2 Na at 2.78 Å and 2 Rb at 2.89 Å"}, "shortest_distances_of_other_pairs_Å": {"Rb–Zn": 3.48, "Na–Zn": 3.49, "Rb–Na": 3.94, "Zn–Zn": 3.95}, "lowest_mixture_of_other_formulas": [{"formula": "RbZnF3", "space_group": "Pm-3m", "share_of_atoms": 0.833, "formation_energy_eV_per_atom": -2.817, "structure_is_by_analogy": true}, {"formula": "NaF", "space_group": "Fm-3m", "share_of_atoms": 0.167, "formation_energy_eV_per_atom": -2.951, "structure_is_from": "the Materials Project"}], "energy_above_that_mixture_meV_per_atom": 51}, "structure": {"cell": {"a": 4.065, "c": 21.558}, "sites": [["Rb", "4e", 0, 0, 0.1828], ["Na", "2a", 0, 0, 0], ["Zn", "4e", 0, 0, 0.4084], ["F", "2b", 0, 0, 0.5], ["F", "4e", 0, 0, 0.3148], ["F", "8g", 0, 0.5, 0.0878]], "relaxed_in": "r²SCAN", "before_relaxation": {"source": "a calculated one from the Alexandria database", "space_group": "I4/mmm", "cell": {"a": 4.146, "c": 21.909}, "sites": [["Rb", "4e", 0, 0, 0.1828], ["Na", "2a", 0, 0, 0], ["Zn", "4e", 0, 0, 0.4081], ["F", "2b", 0, 0, 0.5], ["F", "4e", 0, 0, 0.3143], ["F", "8g", 0, 0.5, 0.088]]}}, "notes_on_the_results": {"notes": ["Through its 12 F, Na shares faces with 4 Na and 8 Zn, and corners with 4 Na. Through its 6 F, Zn shares faces with 4 Na, and corners with 5 Zn (Zn–F–Zn 175 to 180°). That count leaves out Rb.", "No moments survive from a start with parallel spins.", "The band gap is indirect, from the zone-boundary point k = (0.5, 0.5, 0.5) to Γ. The least direct gap lies at a point near k = (0.08, 0.01, 0). Here k is in the reciprocal axes of the conventional cell."]}, "run_times": {"relaxation_and_ground_state": ["The learned potential PET-MAD, first guess at the structure, which DFT may not use (12 atoms): 13 s on 4 vCPUs (AMD EPYC).", "r²SCAN single point, 2 runs (12 atoms): 5 s (64 k-points, spin-polarised) and 13 s (243 k-points) on 4 vCPUs (Intel Xeon).", "r²SCAN relaxation (12 atoms, 64 k-points, 4 steps): 12 s on 4 vCPUs (Intel Xeon).", "r²SCAN single point with band energies, 4 runs (12 atoms, 64 k-points): from 8 s (bands at 17 k-points) to 15 s (bands at 52 k-points) on 4 vCPUs (Intel Xeon), summing to 41 s.", "Together these used 5.6 vCPU-minutes."]}}